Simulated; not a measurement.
{"series": "Knocking atoms off Si(100)-(2×1), with one H on each dimer atom, then modified (added HF: 3 in the cell, or 2.5 per nm²), along the normal", "what_changes": "the kicked atoms", "about": "These values are gathered from the members' own records, and the series may have further members that aren't given here. A pair of members is compared in the methods that have both. The methods disagree on it if two put it in opposite orders, each by more than any stated margin, and it's otherwise too close to tell if one is within that margin. Signs are counted likewise. A percentage is null where the mean size is within the margin. Agreement between methods doesn't show that they're right.", "quantities": [{"quantity": "the least kick that takes it off, in eV", "methods_and_checks": ["Molecular dynamics in r²SCAN in VASP, on few k-points, with each threshold found to within 3%. Where surfaces are compared, each has one site, chosen for its few bonds to the host, and beside a foreign atom if any is. It needn't be the easiest site. A group's atoms all get the same velocity, and the threshold for a recoil of just one of them could be quite different. A sample was searched again in other functionals. Three thresholds in r²SCAN were checked against electron-beam damage. A threshold's largest part is the energy to free an atom, which was checked by 24 elements' cohesive energies, without zero-point or spin–orbit terms. In r²SCAN those are a mean of 0.36 eV (6%) off, and the differences between elements 0.51 eV (25%), of which 94% have the right sign. The three thresholds meet the marks that were set beforehand, but those differences miss theirs, of 20%, so a comparison between elemental solids is rough."], "members": [{"member": "F from atom 78, with 1 bond to Si", "note": "F₃Si leaves. Its own record lists doubts.", "r²SCAN": 4.98}, {"member": "H from atom 84, with 1 bond to Si", "r²SCAN": 3.61}, {"member": "Si from atom 68, with 4 bonds to F and Si", "note": "The search was stopped unfinished, for want of computing time. A kick of 10.64 eV took the Si off, as SiF₃. The threshold may be much lower. Its own record lists doubts."}, {"member": "SiF₃ from atom 68, with 1 bond to Si", "r²SCAN": 3.98}]}, {"quantity": "the frozen removal energy, in eV", "methods_and_checks": ["In VASP, on few k-points. The energy to take the kicked atoms far away with every atom frozen, theirs and the slab's, as single points on the r²SCAN structure. The slab and the free atoms are each neutral, and each the lowest that a few starting spins led to. The other methods start from r²SCAN's electronic states, and only rVV10 has long-range dispersion. Nothing relaxes, so it's more than a desorption energy. It can't be measured."], "members": [{"member": "F from atom 78, with 1 bond to Si", "note": "Its own record lists doubts.", "r²SCAN": 6.64, "r²SCAN+rVV10": 6.69, "PBEsol": 6.94, "RPBE": 6.3, "HSE06": 6.5}, {"member": "H from atom 84, with 1 bond to Si", "r²SCAN": 3.51, "r²SCAN+rVV10": 3.53, "PBEsol": 3.51, "RPBE": 3.34, "HSE06": 3.49}, {"member": "Si from atom 68, with 4 bonds to F and Si", "note": "Its own record lists doubts.", "r²SCAN": 16.95, "r²SCAN+rVV10": 17.09, "PBEsol": 16.75, "RPBE": 15.21, "HSE06": 17.2}, {"member": "SiF₃ from atom 68, with 1 bond to Si", "r²SCAN": 2.85, "r²SCAN+rVV10": 3.12, "PBEsol": 2.94, "RPBE": 2.19, "HSE06": 2.75}], "agreement": {"margin": 0.1, "all methods": {"on_each_member's_sign": {"agree": 4, "disagree": 0}, "on_each_pair's_order": {"agree": 6, "disagree": 0}}, "r²SCAN+rVV10 against r²SCAN": {"on_each_member's_sign": {"agree": 4, "disagree": 0}, "on_each_pair's_order": {"agree": 6, "disagree": 0}, "mean_difference": 0.12, "mean_absolute_difference_as_percent_of_the_mean_size": 1.6, "mean_absolute_difference_in_changes_between_members_as_percent_of_their_mean_size": 1.8}, "PBEsol against r²SCAN": {"on_each_member's_sign": {"agree": 4, "disagree": 0}, "on_each_pair's_order": {"agree": 6, "disagree": 0}, "mean_difference": 0.0475, "mean_absolute_difference_as_percent_of_the_mean_size": 2.0, "mean_absolute_difference_in_changes_between_members_as_percent_of_their_mean_size": 3.5}, "RPBE against r²SCAN": {"on_each_member's_sign": {"agree": 4, "disagree": 0}, "on_each_pair's_order": {"agree": 6, "disagree": 0}, "mean_difference": -0.727, "mean_absolute_difference_as_percent_of_the_mean_size": 9.7, "mean_absolute_difference_in_changes_between_members_as_percent_of_their_mean_size": 11.1}, "HSE06 against r²SCAN": {"on_each_member's_sign": {"agree": 4, "disagree": 0}, "on_each_pair's_order": {"agree": 6, "disagree": 0}, "mean_difference": -0.0025, "mean_absolute_difference_as_percent_of_the_mean_size": 1.7, "mean_absolute_difference_in_changes_between_members_as_percent_of_their_mean_size": 2.8}}}]}